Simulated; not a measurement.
{"formula": "Ba3MoO6", "space_group": "R-3", "property": "electric field gradients and quadrupole couplings", "method": {"name": "r²SCAN", "program": "dft", "known_error": "In our tests on 74 crystals, 83 quadrupole couplings of various elements lay typically 10% from the measured ones, and within 25% four times in five, though small ones can be far off."}, "notes": ["The gradients are for atoms at rest. Vzz is the tensor's principal value of largest size. A coupling is the size of eQVzz/h, for the isotope's tabulated quadrupole moment Q (Stone, IAEA, INDC(NDS)-0833, 2021). A site's number counts its element's sites in the structure's order.", "The remaining notes are on the crystal's structure and ground state.", "The gap in r²SCAN is typically 20 to 30% too narrow, by our tests."], "structure": {"cell": {"a": 10.305, "c": 11.999}, "sites": [["Ba", "18f", 0.0401, 0.2692, 0.2064], ["Mo", "3a", 0, 0, 0], ["Mo", "3b", 0, 0, 0.5], ["O", "18f", 0.0249, 0.1635, 0.9059], ["O", "18f", 0.0225, 0.1674, 0.4104]], "relaxed_in": "r²SCAN", "starting_structure": "a calculated one from the Alexandria database"}, "values": {"sites": {"Ba": {"Vzz_1e21_V_per_m2": 5.99, "asymmetry": 0.77, "isotope": "137Ba", "quadrupole_coupling_size_MHz": 34.2, "highest_NQR_line_MHz": 18.7}, "Mo1": {"Vzz_1e21_V_per_m2": -0.131, "asymmetry": 0.0, "isotope": "95Mo", "quadrupole_coupling_size_MHz": 0.07, "highest_NQR_line_MHz": 0.021}, "Mo2": {"Vzz_1e21_V_per_m2": 3.99, "asymmetry": 0.0, "isotope": "95Mo", "quadrupole_coupling_size_MHz": 2.12, "highest_NQR_line_MHz": 0.637}, "O1": {"Vzz_1e21_V_per_m2": 1.02, "asymmetry": 0.13, "Vzz_axis": "towards a neighbouring Mo", "isotope": "17O", "quadrupole_coupling_size_MHz": 0.632, "highest_NQR_line_MHz": 0.189}, "O2": {"Vzz_1e21_V_per_m2": 1.26, "asymmetry": 0.22, "Vzz_axis": "at 16° to its shortest bond (to Mo)", "isotope": "17O", "quadrupole_coupling_size_MHz": 0.781, "highest_NQR_line_MHz": 0.232}}}, "ground_state": {"method": "r²SCAN", "program": "dft", "energy_above_hull_meV_per_atom": 60, "magnetic_order": "none"}, "notes_on_the_results": {"notes": ["By Löwdin's projections, O1's p orbital along the axis of Vzz holds 1.62 electrons, and the two across it 1.65 each on average; O2's p orbital along the axis of Vzz holds 1.62 electrons, and the two across it 1.65 each on average. These counts move charge from anions to cations, so they compare only between sites with like neighbours, and to about 0.03 electron. In our tests an imbalance of under 0.2 electron followed the gradient poorly.", "The remaining notes are on the crystal's structure and ground state.", "Another structure of this formula, one from Alexandria in space group P2_1/c, lies 37 meV per atom below the crystal."]}, "run_times": {"this_property": ["r²SCAN single point with electric field gradients (20 atoms, 112 k-points): 8 s on 16 vCPUs (AMD EPYC).", "r²SCAN single point (20 atoms, 112 k-points): 9 s on 16 vCPUs (AMD EPYC).", "Together these used 4.5 vCPU-minutes."]}}